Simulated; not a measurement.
{"formula": "K3Np2PuTe6", "space_group": "C2/m", "property": "Mössbauer parameters", "of": {"nucleus": "237Np"}, "method": {"name": "r²SCAN+rVV10", "program": "dft", "known_error": "In our tests its isomer shifts missed 6 measured ones by 6 mm/s on average, of a range of 92."}, "notes": ["The parameters are for atoms at rest. They are calculated with harder PAW data than usual. Velocities are for the γ ray of 59.54 keV. The coupling is eQVzz, for the ground level's tabulated quadrupole moment Q of +3886 mb (Stone, IAEA, INDC(NDS)-0833, 2021).", "The isomer shift is against NpAl₂, from the density at the nucleus by a straight line that is fitted to the measured shifts of 6 sites. So few sites, of which only one is in a metal, make the known error itself unsure. The one of Np(VI) was missed by 16 mm/s when it was left out of the fit. We haven't compared this nucleus's calculated couplings with measured ones.", "Spin–orbit coupling is left out, which can move the gradients at and beside Np, Pu and Te. In our tests it moved some heavy elements' by next to nothing, and Bi's in Bi₂Se₃ by over half.", "The gradients are those of the magnetic state, whose order, uneven filling of the orbitals or slight distortion can give a site a gradient or an asymmetry that the structure's symmetry forbids.", "The remaining notes are on the crystal's structure and ground state.", "A partly filled 5f shell has several states in r²SCAN, and a calculation can end in one that is up to 0.1 eV per atom above the lowest, with another gap and another ranking of the magnetic orders.", "The ground state's moments on neptunium and plutonium are the spins alone, without the orbital moments that spin–orbit coupling brings. The real moments on neptunium and plutonium, and their order, may be quite different, or they may vanish.", "The ground state's two gaps alone don't show whether spin–orbit coupling has inverted the bands.", "With moments on an open 5f shell, the gap in r²SCAN+rVV10 was typically one to two thirds of HSE06's in our tests, both without spin–orbit coupling, which may narrow them.", "With spin–orbit coupling a gap in r²SCAN+rVV10 is usually too narrow, unless the bands are inverted, so it needn't be nearer the real one than the gap without.", "r²SCAN+rVV10 can choose the wrong magnetic order, or give one to a crystal that really has none."], "values": {"sites": {"Np": {"isomer_shift_mm_per_s": 24, "quadrupole_coupling_mm_per_s": null}}}, "structure": {"cell": {"a": 7.942, "b": 13.736, "c": 8.487, "beta": 108.17}, "sites": [["K", "2a", 0, 0, 0], ["K", "4g", 0, 0.3328, 0], ["Np", "4h", 0, 0.1665, 0.5], ["Pu", "2d", 0, 0.5, 0.5], ["Te", "4i", 0.2391, 0, 0.7161], ["Te", "8j", 0.2381, 0.3337, 0.7156]], "relaxed_in": "r²SCAN+rVV10", "starting_structure": "a calculated one from the Alexandria database"}, "ground_state": {"method": "r²SCAN+rVV10", "program": "dft", "energy_above_hull_meV_per_atom": 0, "magnetic_order": "ferromagnetic"}, "notes_on_the_results": {"notes": ["At Np the calculation gives a quadrupole coupling eQVzz of −9.18 mm/s, from Vzz = −4.69 at 47° to its shortest bond (to Te) and η = 0.84, with Vzz in 10²¹ V/m².", "No quadrupole coupling is given as a value, since the f shell may be partly filled, and this calculation can't be relied on for which of its orbitals are filled.", "No hyperfine field is given, since at Np it usually comes mostly from the 5f electrons' orbital moment, which needs spin–orbit coupling."]}, "run_times": {"this_property": ["r²SCAN+rVV10 single point with electric field gradients (12 atoms, 144 k-points, spin-polarised, 800 eV cutoff): 10 min on 32 vCPUs (Intel Xeon)."]}}